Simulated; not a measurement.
{"formula": "K3Ag2PbF9", "space_group": "P-3m1", "property": "electric field gradients and quadrupole couplings", "method": {"name": "r²SCAN", "program": "dft", "known_error": "In our tests on 74 crystals, none a known magnet or with a U, 83 quadrupole couplings lay typically 10% from the measured ones, but small ones can be far off, and in four salts with nearly degenerate d orbitals Fe's Mössbauer splittings were mostly 1.6 to 3 times too large."}, "notes": ["The gradients are for atoms at rest. Vzz is the tensor's principal value of largest size. A coupling is the size of eQVzz/h, for the isotope's tabulated quadrupole moment Q (Stone, IAEA, INDC(NDS)-0833, 2021). A site's number counts its element's sites in the structure's order.", "Spin–orbit coupling is left out, which can move the gradients at and beside Pb. In our tests it moved some heavy elements' by next to nothing, and Bi's in Bi₂Se₃ by over half.", "We haven't compared a gradient at Pb with measurement, so the known error doesn't cover it.", "The gradients are those of the magnetic state, whose order, uneven filling of the orbitals or slight distortion can give a site a gradient or an asymmetry that the structure's symmetry forbids. Where it makes a site's atoms differ, the largest is given. An NQR line leaves out the hyperfine field of that order, which would split it.", "The remaining notes are on the crystal's structure and ground state.", "Without a U, r²SCAN can turn an insulating oxide or halide with moments into a metal.", "r²SCAN can give a metal moments that are too large, or that the real one lacks, and can choose the wrong order."], "caution": "Some of these results are doubtful; see the notes after them.", "values": {"sites": {"K1": {"Vzz_1e21_V_per_m2": 0.41, "asymmetry": 0.0, "Vzz_axis": "along c", "isotope": "39K", "quadrupole_coupling_size_MHz": 0.592, "highest_NQR_line_MHz": 0.296}, "K2": {"Vzz_1e21_V_per_m2": -0.41, "asymmetry": 0.0, "Vzz_axis": "along c", "isotope": "39K", "quadrupole_coupling_size_MHz": 0.594, "highest_NQR_line_MHz": 0.297}, "Ag": {"Vzz_1e21_V_per_m2": -0.83, "asymmetry": 0.0}, "Pb": {"Vzz_1e21_V_per_m2": -9.3, "asymmetry": 0.0}, "F1": {"Vzz_1e21_V_per_m2": 9.34, "asymmetry": 0.03}, "F2": {"Vzz_1e21_V_per_m2": 11.6, "asymmetry": 0.05}}}, "structure": {"cell": {"a": 6.222, "c": 8.007}, "sites": [["K", "1a", 0, 0, 0], ["K", "2d", "1/3", "2/3", 0.2573], ["Ag", "2d", "1/3", "2/3", 0.8316], ["Pb", "1b", 0, 0, 0.5], ["F", "3e", 0.5, 0, 0], ["F", "6i", 0.1614, 0.8386, 0.6732]], "relaxed_in": "r²SCAN", "starting_structure": "a calculated one from the Alexandria database"}, "ground_state": {"method": "r²SCAN", "program": "dft", "energy_above_hull_meV_per_atom": 66, "magnetic_order": "antiferromagnetic", "kind_of_order_is_decided_in_this_method": false}, "notes_on_the_results": {"notes": ["At Ag, Pb, F1 and F2, a coarser mesh of k-points may change the gradient by up to a quarter, or by 0.04 × 10²¹ V/m² where it is small.", "The remaining notes are on the crystal's structure and ground state.", "The magnetic order is undecided, since the lowest states are too close to rank with confidence."]}, "run_times": {"this_property": ["r²SCAN single point with electric field gradients, 2 runs (30 atoms, spin-polarised): 41 s (144 k-points) and 61 s (243 k-points) on 16 vCPUs (Intel Xeon)."]}}